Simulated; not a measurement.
{"formula": "(NH4)2SO3·H2O", "space_group": "P2_1/c", "property": "Bader charges", "method": {"name": "r²SCAN+rVV10, with Bader's analysis of the density", "program": "our DFT code", "known_error": "In our tests on over 100 crystals, our DFT code's and VASP's mean charges of an element differed by 0.01 e in the median, and by about 0.3 e at most, in perchlorates, where our DFT code's match a calculation with all the electrons."}, "notes": ["Sites are numbered by element in the order of the structure's list, and are given only where an element's atoms differ by 0.05 e or more.", "A Bader charge is not an oxidation state: in a salt it's usually smaller, and in an alloy it also counts how the atoms share the space.", "Our own script averages the atoms' charges, and gives any maximum of the density on a bond between two like atoms of a non-metal or metalloid to those atoms.", "The remaining notes are on the crystal's structure and ground state.", "In a crystal of molecules, the gap in r²SCAN+rVV10 was typically 35 to 45% narrower than by G₀W₀ in our tests."], "caution": "The crystal's structure or ground state is in some doubt; see the notes after the results.", "structure": {"cell": {"a": 6.279, "b": 7.973, "c": 12.248, "beta": 98.79}, "sites": [["N", "4e", 0.193, 0.2013, 0.3492], ["N", "4e", 0.2349, 0.6971, 0.4105], ["H", "4e", 0.0576, 0.1285, 0.3221], ["H", "4e", 0.0802, 0.7606, 0.9141], ["H", "4e", 0.1884, 0.1898, 0.8026], ["H", "4e", 0.196, 0.2259, 0.4327], ["H", "4e", 0.2307, 0.6112, 0.3473], ["H", "4e", 0.2973, 0.6427, 0.4856], ["H", "4e", 0.3223, 0.0809, 0.1062], ["H", "4e", 0.3262, 0.1285, 0.341], ["H", "4e", 0.3325, 0.7047, 0.8928], ["H", "4e", 0.4173, 0.5561, 0.6901], ["S", "4e", 0.2691, 0.0392, 0.6159], ["O", "4e", 0.1547, 0.0092, 0.7166], ["O", "4e", 0.2024, 0.2185, 0.5784], ["O", "4e", 0.3752, 0.5348, 0.611], ["O", "4e", 0.4913, 0.5533, 0.836]], "relaxed_in": "r²SCAN+rVV10", "starting_structure": "a calculated one from the Materials Project"}, "values": {"mean_charges_e": {"N": -1.24, "H": 0.53, "S": 2.59, "O": -1.36}, "charges_of_unlike_sites_e": {"H1": 0.51, "H2": 0.51, "H3": 0.51, "H4": 0.51, "H5": 0.5, "H6": 0.53, "H7": 0.62, "H8": 0.51, "H9": 0.52, "H10": 0.63, "O1": -1.39, "O2": -1.39, "O3": -1.28, "O4": -1.39}, "mean_basin_volumes_Å3": {"N": 17.3, "H": 2.4, "S": 14.7, "O": 18.0}}, "ground_state": {"method": "r²SCAN+rVV10", "program": "our DFT code", "energy_above_hull_meV_per_atom": 32, "magnetic_order": "none"}, "notes_on_the_results": {"notes": ["The basins leave out 4% of the cell, where the density is under 0.001 electrons per bohr³.", "The remaining notes are on the crystal's structure and ground state.", "Learned potentials relaxed some other structures of this formula and put them higher, and DFT didn't calculate them, so one may still be lower."]}, "run_times": {"this_property": ["Our DFT code, r²SCAN+rVV10 single point with Bader charges (68 atoms, 72 k-points): 53 s on 16 vCPUs (Intel Xeon)."]}}